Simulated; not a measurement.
{"formula": "TlMgSbI6", "space_group": "P312", "property": "relaxed structure and formation energy", "method": {"name": "r²SCAN+rVV10", "program": "our DFT code"}, "notes": ["A learned potential took the relaxation's first steps, and DFT finished it. No distortion of lower symmetry was looked for, except any that an order of spins or orbitals brings, so the crystal may be unstable against one.", "The values with spin–orbit coupling rest on a further run, with no atom moved. All the others leave it out. In our tests on six compounds, our DFT code and VASP differed by 0.01 eV per atom on average in the coupling's effect on the formation energy.", "The hull is built from a list of measured and predicted phases of these elements, in the same method. Most of those were relaxed by a learned potential and then loosely by DFT, which in a few left the potential's cell as it was.", "Without spin–orbit coupling, which lowers free atoms of Tl, Pb, Bi and Po, the cohesive energy is too high.", "Our list of phases has no other structure of this formula, so none was compared.", "Without spin–orbit coupling, the gap in r²SCAN+rVV10 of a halide of Tl or Pb is typically about 10% too narrow.", "With spin–orbit coupling a gap in r²SCAN+rVV10 is usually too narrow, so it needn't be nearer the real one than the gap without."], "structure": {"cell": {"a": 7.609, "c": 7.414}, "sites": [["Tl", "1a", 0, 0, 0], ["Mg", "1d", "1/3", "2/3", 0.5], ["Sb", "1f", "2/3", "1/3", 0.5], ["I", "6l", 0.0106, 0.3714, 0.733]], "relaxed_in": "r²SCAN+rVV10", "before_relaxation": {"source": "a calculated one from the Alexandria database", "space_group": "P312", "cell": {"a": 7.709, "c": 7.749}, "sites": [["Tl", "1a", 0, 0, 0], ["Mg", "1d", "1/3", "2/3", 0.5], ["Sb", "1f", "2/3", "1/3", 0.5], ["I", "6l", 0.0106, 0.3711, 0.7233]]}}, "values": {"formation_energy_eV_per_atom": -0.697, "energy_above_hull_meV_per_atom": 42, "cohesive_energy_eV_per_atom": 2.44, "band_gap_eV": 2.28, "gap_is_direct": false, "least_direct_gap_eV": 2.47, "density_g_per_cm3": 4.97, "volume_Å3_per_atom": 41.31, "magnetic_order": "none", "formation_energy_with_spin_orbit_eV_per_atom": -0.664, "band_gap_with_spin_orbit_eV": 1.95, "least_direct_gap_with_spin_orbit_eV": 2.08, "dimensions_of_bonding": 3, "is_polar": false, "nearest_neighbours_Å": {"Mg–I": 2.92, "Sb–I": 3.03, "Tl–I": 3.42}, "neighbours": {"Tl": "6 I at 3.42 Å [TlI₆ octahedron]", "Mg": "6 I at 2.92 Å [MgI₆ octahedron, angles 87 to 97°]", "Sb": "6 I at 3.03 Å [SbI₆ octahedron, angles 83 to 96°]", "I": "1 Mg at 2.92 Å, 1 Sb at 3.03 Å and 1 Tl at 3.42 Å"}, "lowest_mixture_of_other_formulas": [{"formula": "Tl3Sb2I9", "space_group": "P2_1/c", "share_of_atoms": 0.518, "formation_energy_eV_per_atom": -0.533, "structure_is_by_analogy": true}, {"formula": "MgI2", "space_group": "P-3m1", "share_of_atoms": 0.333, "formation_energy_eV_per_atom": -1.223, "structure_is_from": "the Materials Project"}, {"formula": "SbI3", "space_group": "R-3", "share_of_atoms": 0.148, "formation_energy_eV_per_atom": -0.367, "structure_is_from": "the Materials Project"}], "energy_above_that_mixture_meV_per_atom": 42}, "notes_on_the_results": {"notes": ["Through its 6 I, Tl shares corners with 6 Mg and 6 Sb. Through its 6 I, Mg shares edges with 3 Sb, and corners with 6 Tl. Through its 6 I, Sb shares edges with 3 Mg, and corners with 6 Tl.", "The formation energy is relative to hcp Tl, hcp Mg, rhombohedral Sb and solid I₂.", "No moments survive from a start with parallel spins.", "The band gap is indirect, from Γ to a point near k = (0.22, 0.22, 0.22). The least direct gap lies at a point near k = (0.14, 0.14, 0.3). Here k is in the reciprocal axes of the conventional cell."], "on_the_method": {"known_error": "On compounds with a large volume per atom in our tests, it missed measured formation enthalpies by 0.06 eV per atom and volumes by 1.7% on average. Its competing phases and elements may have used any of our builds. Put on one zero, their energies agreed within 0.13 meV per atom in nine of ten, but about one magnetic run in fifty ended in another state."}}, "run_times": {"relaxation_and_ground_state": ["The learned potential PET-MAD, first guess at the structure, which DFT may not use (9 atoms): 8 s on 4 vCPUs (AMD EPYC).", "Our DFT code, r²SCAN+rVV10 single point, 2 runs (9 atoms, 3×3×3 k-mesh): 7 s and 33 s (spin-polarised) on 4 vCPUs (Intel Xeon).", "Our DFT code, r²SCAN+rVV10 relaxation (9 atoms, 3×3×3 k-mesh, 7 steps): 21 s on 4 vCPUs (Intel Xeon).", "Our DFT code, r²SCAN+rVV10 relaxation (9 atoms, 5×5×5 k-mesh, 2 steps): 9 s on 16 vCPUs (AMD EPYC).", "Our DFT code, r²SCAN+rVV10 single point with band energies, 3 runs (9 atoms, 3×3×3 k-mesh): from 13 s (bands at 12 k-points) to 39 s (bands at 39 k-points) on 4 vCPUs (Intel Xeon), summing to 72 s.", "Our DFT code, r²SCAN+rVV10+SOC single point with band energies, 2 runs (9 atoms, 3×3×3 k-mesh): 11 s (with a search for the band edges over many further k-points) and 22 s (bands at 11 k-points) on 16 vCPUs (Intel Xeon).", "Together these used 21 vCPU-minutes."]}}